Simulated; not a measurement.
{"fragment": "NiCp", "formula": "NiC5H5", "abbreviations": {"Cp": "cyclopentadienyl, C5H5"}, "face": "Ni(111)", "about": "Part of a network of reactions for the thermal atomic layer deposition of Ni on itself. The slab was cut from the crystal at rev-vdW-DF2's lattice (a = 3.497 Å), and is 6.1 Å thick, with its lowest 50% of atoms held. It's a magnet in rev-vdW-DF2, with up to 0.7 μB on an atom, and the learned potentials that proposed its structures take no spin. In rev-vdW-DF2's tests of this slab with Cl, CO and an adatom, a finer k-mesh than the energies' moved an energy of adsorption by up to 0.01 eV (0.8%), a wider cell (where the site was the same) by 0.007 eV (0.4%), and more held layers by 0.01 eV (0.6%), where the percentages are of those energies' mean size. r²SCAN+rVV10 makes the clean slab a stronger magnet than rev-vdW-DF2 does (0.81 μB an atom against 0.65), and can stand apart on it: counted from CH₄ and H₂, it puts a C atom 0.48 eV higher, against at most 0.13 on the pure metals without spin.", "method": "Plane-wave PAW DFT. rev-vdW-DF2 made the structures and vibrations, from starts that learned potentials proposed, and r²SCAN+rVV10, optB88-vdW and RPBE are single points on those structures. optB88-vdW is close kin to rev-vdW-DF2, so their agreement shows little, and RPBE has no dispersion, so it binds large fragments too weakly. A star marks what is adsorbed. Each fragment is alone in its cell on a clean face, where a film that grows is crowded and rough. Energies are electronic, with no zero-point energy unless they say so. The slab is Ni64, with its lowest 32 atoms held, in a cell of 0.85 nm² by 22.5 Å, with a dipole correction. Its k-mesh is 2×2 shifted for structures and 3×3 shifted for energies, which are extrapolated from a Gaussian smearing of 0.2 eV. Each energy had a search for lower electronic states. rev-vdW-DF2's also tested for a magnet, and the other methods have spin only where it found one. Free molecules and solids were relaxed in rev-vdW-DF2 too, in cells and meshes of their own, and each method has one cutoff for them and the slab. Atoms count as bonded within 1.22 times the sum of their covalent radii plus 0.1 Å, and hollows of different stacking aren't told apart. Wavenumbers are with the slab held still, so by the reduced mass the stretch of a bond to one of its atoms is too low, by up to about half where that atom is much the lighter.", "search": "The learned potential PET-MAD relaxed 112 starts, which were made by docking it at random sites. It then tried 96 changes to the lowest. Another learned potential relaxed 144 more starts. DFT relaxed 5 of the proposed structures.", "known_errors": ["Against 9 binding energies of H, O and small molecules on Ru, Rh and Ir, derived from measurements, the mean absolute error was 0.33 eV (29% of the mean size) in rev-vdW-DF2, 0.49 (43%) in r²SCAN+rVV10, 0.33 (29%) in optB88-vdW and 0.29 (25%) in RPBE. In rev-vdW-DF2, all of them were too strong. RPBE's error is mostly that of NH₃ and two alkanes, which it binds too weakly or not at all. In rev-vdW-DF2, 7 differences between them of over 0.2 eV (0.61 on average) were 25% off, and 100% had the right sign. So rev-vdW-DF2 missed our pass mark (0.2 eV and 25%, with differences under 50% off and 85% right in sign). Trends between faces are barely tested. No measured case had a halogen, a precursor or a large ligand, or was on Mo or a compound.", "In all 26 whole reactions that were checked against tabulated enthalpies (of metal halides, carbonyls and RuO₄), all four methods put the way from the gaseous precursor to the film too far uphill, by a mean 1.6 to 1.9 eV a molecule (47% to 57% of the mean size). Their spread doesn't show this error, and how it's shared among the steps is unknown.", "A random 75 early fragments were searched again, about three times as hard and from another seed. In rev-vdW-DF2 that found a state over 0.1 eV lower (3% of a mean formation energy) in 6 of them, by at most 0.8 eV. The larger ones among them had had about 50 to 65 starts on PET-MAD, where later ones have 112."], "formation_energy_eV": {"reaction": "Ni(solid) + 5 CH4(g) → Ni(Cp)* + 7.5 H2(g)", "rev-vdW-DF2": 5.19, "r²SCAN+rVV10": 5.86, "optB88-vdW": 5.14, "RPBE": 6.37, "range": "1.23 eV, 22% of their mean size (0.72 eV without RPBE)", "signs": "agree"}, "in_rev-vdW-DF2": {"bonded": "Ni to 3 Ni", "bonds_to_the_slab_Å": {"Ni1–Ni(s)": [2.32, 2.32, 2.33]}, "own_bonds_Å": {"Ni1–C2": 2.1, "Ni1–C4": 2.1, "C2–C4": 1.43, "Ni1–C6": 2.1, "C4–C6": 1.43, "Ni1–C8": 2.1, "C6–C8": 1.43, "Ni1–C10": 2.1, "C2–C10": 1.43, "C8–C10": 1.43}, "bader_charge_e": 0.16, "bader_charges_e": {"Ni1": 0.31, "C2": -0.1, "C4": -0.09, "C6": -0.09, "C8": -0.1, "C10": -0.09}, "work_function_eV": {"clean": 5.33, "with_it": 4.56}, "d_band_centre_of_the_bonded_atoms_when_clean_eV": -1.46, "moment_of_the_cell_μB": {"clean": 41.45, "with_it": 41.65}, "largest_move_of_a_slab_atom_Å": 0.03, "wavenumbers_cm-1": "41 48 52 100 102 146 295 303 379 556 556 781 794 796 803 803 874 874 992 993 1035 1036 1105 1245 1315 1315 1402 1403 3136 3137 3149 3149 3158", "poses_and_their_eV_above_it_on_the_structures_mesh": [["Ni to 3 Ni", 0.0], ["Ni to 3 Ni", 0.02], ["Ni to 3 Ni; C to 2 Ni; C to 1 Ni (×2)", 0.3]], "structure_Å": "Ni1 0.00 0.00 1.82; C2 -0.31 1.19 3.52; H3 -0.58 2.24 3.49; C4 -1.22 0.09 3.52; H5 -2.30 0.15 3.50; C6 -0.45 -1.12 3.53; H7 -0.85 -2.13 3.51; C8 0.93 -0.76 3.53; H9 1.77 -1.46 3.52; C10 1.02 0.66 3.52; H11 1.94 1.25 3.50; Ni(s) -0.02 -1.45 0.00; Ni(s) -1.27 0.72 0.00; Ni(s) 1.24 0.73 0.00"}, "run_times": ["a search for a fragment's poses with the learned potential PET-MAD (75 atoms): 596 s on 16 vCPUs (AMD EPYC).", "relaxations with a learned potential, and not DFT (75 atoms): 19 s on one shared H100.", "rev-vdW-DF2 relaxation of a slab, 6 runs (64 to 75 atoms): 78 to 813 s each on 16 vCPUs (AMD EPYC, Intel Xeon).", "rev-vdW-DF2 single point on a slab, with a search for lower electronic states, 3 runs (64 to 75 atoms): 145 to 200 s each on 16 vCPUs (AMD EPYC, Intel Xeon).", "r²SCAN+rVV10 single point on a slab, with a search for lower electronic states, 2 runs (64 to 75 atoms): 550 to 555 s each on 16 vCPUs (AMD EPYC, Intel Xeon).", "optB88-vdW single point on a slab, with a search for lower electronic states, 2 runs (64 to 75 atoms): 158 to 252 s each on 16 vCPUs (AMD EPYC, Intel Xeon).", "RPBE single point on a slab, with a search for lower electronic states, 2 runs (64 to 75 atoms): 180 to 316 s each on 16 vCPUs (AMD EPYC, Intel Xeon).", "rev-vdW-DF2 force constants of an adsorbate by finite differences in the DFT code, 2 runs (75 atoms): 1,050 to 1,063 s each on 16 vCPUs (AMD EPYC, Intel Xeon)."]}